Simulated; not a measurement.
{"formula": "HfMn", "space_group": "Fd-3m", "property": "orbital make-up of the electronic states", "method": {"name": "r²SCAN, with Löwdin's projections of the states", "program": "our DFT code", "known_error": "In our tests on 61 crystals, our DFT code and VASP agreed within 0.05 eV on a centre and 1 point on a share nine times in ten, but another choice of orbitals often changes a share by 10 to 60% of itself, and typically moves a centre by 0.1 eV, or by 0.3 for an early metal's d and 0.7 for a metal's p."}, "notes": ["Our DFT code projects the states on free atoms' orbitals, made orthogonal by Löwdin's method, and our own script averages over energy, so counts and shares are approximate.", "A shell's centre is the mean energy of the middle 80% of its filled states, over all its element's atoms, and its marks are the means around their 10% and 90% points. Its count includes its share of the bonds, so a formally empty shell has one too.", "Energies are from the Fermi level, and states are counted down to −12 eV, or −17 for Hf 5d. A shell may have gaps between its marks, so its centre is a mean and needn't be a level. Weight in a distant band can pull a mark far out, and the centre too.", "Densities of states are of both spins, and are converged to about 5%, except beside narrow peaks and in dips. Those at the Fermi level are averaged over about 0.1 eV, so beside a steep edge they take in its tail.", "The rest of the states lies in shells that aren't named, such as most elements' outer s, or in no orbital, as between the atoms. Most metals' empty p shells aren't projected on, so their neighbours' counts and shares take in part of that weight.", "These states are calculated without spin–orbit coupling, which would split Hf 5d.", "The remaining notes are on the crystal's structure and ground state.", "r²SCAN can give a metal moments that are too large, or that the real one lacks, and can choose the wrong order.", "r²SCAN's large moments on Mn made several metals' volumes over 5% too large in our tests."], "caution": "The crystal's structure or ground state is in some doubt; see the notes after the results.", "values": {"filled_shells": {"Hf 5d": {"electrons_per_atom": 3.1, "centre_eV": -1.75, "lower_mark_eV": -3.9, "upper_mark_eV": -0.4}, "Mn 3d": {"electrons_per_atom": 5.7, "centre_eV": -2.68, "lower_mark_eV": -4.0, "upper_mark_eV": -0.8}}, "states_at_the_fermi_level_per_eV_per_atom": 0.72, "mean_states_per_eV_per_atom_in_ranges_from_the_fermi_level": {"−1.5 to 0 eV": 1.06, "−0.3 to 0 eV": 0.95, "0 to 0.3 eV": 0.67, "0 to 1.5 eV": 1.06}, "shares_at_the_fermi_level_percent": {"Hf 5d": 49, "Mn 3d": 30, "the rest": 21}, "states_at_the_fermi_level_per_eV_per_atom_of_its_element": {"Hf 5d": 0.7, "Mn 3d": 0.43}}, "structure": {"origin_choice": 2, "cell": {"a": 11.902}, "sites": [["Hf", "48f", 0.4314, 0.125, 0.125], ["Mn", "16c", 0, 0, 0], ["Mn", "32e", 0.2065, 0.2065, 0.2065]], "relaxed_in": "r²SCAN", "starting_structure": "a calculated one from the Materials Project"}, "ground_state": {"method": "r²SCAN", "program": "our DFT code", "energy_above_hull_meV_per_atom": 13, "magnetic_order": "ferrimagnetic", "kind_of_order_is_decided_in_this_method": false}, "notes_on_the_results": {"notes": ["Within 1.5 eV of the Fermi level the density of states, per eV and atom and averaged over about 0.1 eV, is highest (1.42) at +0.85 eV. Within 1.5 eV of the Fermi level it is lowest (0.62) at +0.15 eV.", "The remaining notes are on the crystal's structure and ground state.", "The magnetic order is undecided, since the lowest states are too close to rank with confidence.", "In its magnetic order, a distortion strains the crystal by up to 0.6% and shifts atoms by up to 0.08 Å, which is averaged out in the structure that is given."]}, "run_times": {"this_property": ["Our DFT code, r²SCAN single point with density of states (24 atoms, 5×5×5 k-mesh, 10×10×10 k-mesh for the density of states, spin-polarised): 4.6 min on 16 vCPUs (AMD EPYC)."]}}